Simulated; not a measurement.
{"formula": "CsLiCaCl4", "space_group": "P2_1/m", "property": "band gap", "method": {"name": "HSE06, without phonons or spin–orbit coupling, but for the values that name the coupling", "program": "dft"}, "values": {"band_gap_eV": 6.51, "gap_type": "direct", "valence_top_at": "Γ", "conduction_bottom_at": "Γ", "least_direct_gap_eV": 6.51, "band_gap_with_spin_orbit_eV": 6.5}, "structure": {"cell": {"a": 6.427, "b": 6.855, "c": 9.127, "beta": 108.74}, "sites": [["Cs", "2e", 0.2003, 0.25, 0.4423], ["Li", "2e", 0.1105, 0.25, 0.8241], ["Ca", "2e", 0.6704, 0.25, 0.9522], ["Cl", "2e", 0.1118, 0.25, 0.0707], ["Cl", "2e", 0.7559, 0.25, 0.6661], ["Cl", "4f", 0.3329, -0.0049, 0.8001]], "relaxed_in": "r²SCAN+rVV10", "starting_structure": "a calculated one from the Alexandria database"}, "ground_state": {"method": "r²SCAN+rVV10", "program": "dft", "energy_above_hull_meV_per_atom": 60, "band_gap_eV": 5.77, "magnetic_order": "none"}, "notes_on_the_results": {"notes": ["The gap with spin–orbit coupling is HSE06's, less the 0.01 eV that the coupling takes from the gap in r²SCAN on this structure."], "on_the_method": {"known_error": "In our tests on 19 halides to which it gave over 6 eV, HSE06 was 2 eV narrower than the measured gap on average."}}, "run_times": {"this_property": ["HSE06 single point with band energies (14 atoms, 18 k-points, bands at 7 k-points): 42 s on 16 vCPUs (Intel Xeon).", "r²SCAN single point, 2 runs (14 atoms): 17 s (24 k-points) and 21 s (96 k-points) on 4 vCPUs (Intel Xeon).", "r²SCAN single point with band energies (14 atoms, 24 k-points, bands at 84 k-points): 21 s on 16 vCPUs (Intel Xeon).", "r²SCAN single point with band energies (14 atoms, 24 k-points, bands at 22 k-points): 18 s on 4 vCPUs (Intel Xeon).", "r²SCAN+SOC single point with band energies (14 atoms, 24 k-points, with a search for the band edges over many further k-points): 21 s on 16 vCPUs (Intel Xeon).", "Together these used 26 vCPU-minutes.", "Of these, the runs added for a study of the band edges with spin–orbit coupling (methods run: r²SCAN, r²SCAN+SOC) used 15 vCPU-minutes.", "A calculation may also rest on runs that weren't added for it."]}}